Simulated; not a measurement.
{"formula": "Sn3As4", "space_group": "P-43m", "property": "infrared spectrum", "method": {"name": "r²SCAN+rVV10, from the harmonic vibrations at Γ and the Born charges, with the response to a field in r²SCAN", "program": "dft", "known_error": "In our tests of r²SCAN on 200 measured infrared and Raman lines of 41 crystals, half of the frequencies were within 1.6% and nine in ten within 7%, soft ones worst, but no intensity was compared with a measurement."}, "notes": ["By symmetry, the optical modes are A1 + E, seen in Raman spectra alone; 3T2, seen in both Raman and infrared spectra; and 2T1, seen in neither.", "Only a few kinds of bond are examined in naming a mode's motion, so it may also stretch others.", "The lines are at their harmonic, transverse frequencies. Stability away from Γ wasn't calculated. Intensities are areas, averaged over directions and for a mole of the formula as it's written. A relative one has the largest as 100, and is null where symmetry forbids the line. Only the main shares of the kinetic energy are given.", "The values leave out spin–orbit coupling."], "caution": "The crystal's structure or ground state is in some doubt; see the notes after the results.", "values": {"infrared_active_lines": 3, "strongest_line_cm-1": 227, "its_intensity_km_per_mol": 786, "total_intensity_km_per_mol": 985, "highest_polar_longitudinal_frequency_cm-1": 237, "lines": [{"frequency_cm-1": 59, "symmetry": "T1", "relative_intensity": null, "raman_active": false, "kinetic_energy": "Sn 60%, As 40%"}, {"frequency_cm-1": 91, "symmetry": "T2", "relative_intensity": 4, "raman_active": true, "kinetic_energy": "As 54%, Sn 46%"}, {"frequency_cm-1": 168, "symmetry": "A1", "relative_intensity": null, "raman_active": true, "kinetic_energy": "As 100%"}, {"frequency_cm-1": 183, "symmetry": "T2", "relative_intensity": 21, "raman_active": true, "kinetic_energy": "As 54%, Sn 46%", "motion": "stretches Sn–As"}, {"frequency_cm-1": 192, "symmetry": "E", "relative_intensity": null, "raman_active": true, "kinetic_energy": "As 100%"}, {"frequency_cm-1": 217, "symmetry": "T1", "relative_intensity": null, "raman_active": false, "kinetic_energy": "As 60%, Sn 40%", "motion": "stretches Sn–As"}, {"frequency_cm-1": 227, "symmetry": "T2", "relative_intensity": 100, "raman_active": true, "kinetic_energy": "Sn 53%, As 47%", "motion": "stretches Sn–As"}]}, "structure": {"cell": {"a": 5.777}, "sites": [["Sn", "3c", 0, 0.5, 0.5], ["As", "4e", 0.2141, 0.2141, 0.2141]], "relaxed_in": "r²SCAN+rVV10", "starting_structure": "a calculated one from the Materials Project"}, "ground_state": {"method": "r²SCAN+rVV10", "program": "dft", "energy_above_hull_meV_per_atom": 14, "magnetic_order": "none"}, "notes_on_the_results": {"notes": ["The Born charges, as means over directions and each element's atoms, are 2.39 for Sn and −1.79 for As. A line's dipole needn't follow from the mean Born charges, since their principal values run from −2.23 to −0.90 for As. A flat surface's strongest phonon polariton, at which the permittivity is −1, lies at 236 cm⁻¹.", "The remaining notes are on the crystal's structure and ground state.", "At its size, the gap in r²SCAN+rVV10 is typically 20 to 40% too narrow, by our tests, and can be under half the real one."]}, "run_times": {"this_property": ["r²SCAN+rVV10 finite-difference Γ-point phonons with their ground state (7 atoms, 108 k-points): 14 s on 16 vCPUs (AMD EPYC).", "r²SCAN DFPT permittivity and Born charges with their ground state (7 atoms, 108 k-points, 500-point k-mesh for the density and further k-points of its own for the field's response): 80 s on 4 vCPUs (AMD EPYC).", "Together these used 9.1 vCPU-minutes."]}}